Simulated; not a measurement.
{"material": "La6Pd13Zn4", "space_group": "Im-3m (229)", "method": "Plane-wave PAW DFT in our DFT code, on a perfect, fully ordered crystal, which may really be disordered, or stable only at another pressure or temperature. The main method, r²SCAN, relaxed it at 0 K within its space group, and searched its primitive cell for a lower electronic or magnetic state. Its Fermi surface is in r²SCAN, PBEsol, LAK (the meta-GGA of Lebeda, Aschebrock and Kümmel), HSE06 and r²SCAN with spin–orbit coupling, all from that structure and any moments, with no further search. Spin–orbit coupling is left out unless it's named. The interpolated bands were cut into sheets at a row of energies, for a thermal mean at 295 K, and Chambers's formula was summed over the electrons' semiclassical orbits on them, without magnetic breakdown. Except in any section on phonons, the scattering isn't calculated. Every state is assumed to have either the same mean free path λ or the same relaxation time, whose size then cancels from the weak-field Hall coefficient. In r²SCAN, PBEsol, LAK, HSE06 and r²SCAN with spin–orbit coupling the sheets are the program's coarser ones, since the run with the usual ones failed. The Hall tensors for assumed scattering in r²SCAN, PBEsol, LAK, HSE06 and r²SCAN with spin–orbit coupling, at 295 K, and any bands' parts of them, come instead from further runs, in which our own code summed the weak-field limit of Chambers's formula over the sheets' triangles, with no orbits. Those sheets were cut at the usual accuracy, though in r²SCAN, HSE06 and r²SCAN with spin–orbit coupling without the program's optional refinement.", "definitions": "The Hall tensor R is that of E = (R B) × J, and is negative for electrons. Its mean is a third of its trace. The Hall density is 1/|eR|, from that mean, and counts the carriers only for a single round pocket. ρλ is the resistivity times an equal path, and its mean is that of the mean conductivity. The Hall mobility is the size of the mean R over the mean resistivity, so in an anisotropic metal it mixes directions. It's left out where the anisotropy is extreme, or puts it above the mobility for every choice of axes. The ballistic conductance is per area of the named plane. x lies along a, y in the plane of a and b, and z at right angles to both.", "tests": "Our tests, as shares of a Hall tensor's largest component (or of 0.5e-10 m³/C, if that is more), for assumed scattering: in the main method, finer meshes and sheets moved about 4,000 metals' tensors at 0 K by a median 0.3%, about one in 100 by over 10%, and the worst by 56%. Our own sum over the triangles stands in for the orbits where the usual sheets failed, where ρλ differs over tenfold between directions, or where the tensors at 0 and 295 K lie very far apart. In PBEsol, VASP with BoltzTraP2 repeated 131 cells of up to 8 atoms within a median 2.5% for equal paths and 5% for equal times, though a tenth were over about 20% off, and the worst 73%. The finer settings moved the mean transverse magnetoresistance at 100 T nm by a median 0.3% of itself and up to 20%, where it's over 0.001%. HSE06's k-mesh is twice as coarse as the others', and neither it nor the phonons' meshes were tested.", "lab_check": "Our Hall coefficients missed their lab check, which was fixed beforehand for equal paths. In 15 nonmagnetic compounds at room temperature, two of them silicides and none an aluminide, the main method's differed from the measured ones by a median 59%, with one sign wrong, and 5 of 14 elements' signs were wrong too. For equal times the compounds' differed by 57%, with no sign wrong. With the phonons' own scattering they differed by 39%, with no sign wrong, in the 14 that gave a value. Most of the measurements are of films or were read off figures, and three doubtful ones were left out. Other studies of three of our worst misses, which we looked for only afterwards, differ from those used by up to tenfold and lie nearer to ours, so these figures may overstate our errors up to twofold.", "doubts": ["Some of these results are doubtful; see the notes after them."], "with_the_phonons'_scattering": "Its phonons weren't calculated, so its stability is unchecked too.", "Hall_coefficient_at_295_K_for_assumed_scattering_1e-10_m3_C": {"r²SCAN": {"equal_mean_free_paths": 2.87, "equal_relaxation_times": 6.39}, "PBEsol": {"equal_mean_free_paths": 4.2, "equal_relaxation_times": 7.31}, "LAK": {"equal_mean_free_paths": 1.7, "equal_relaxation_times": 4.99}, "HSE06": {"equal_mean_free_paths": 1.81, "equal_relaxation_times": 4.03}, "r²SCAN with spin–orbit coupling": {"equal_mean_free_paths": 3.21, "equal_relaxation_times": 7.41}}, "its_mean_for_equal_paths": {"sign": "All 5 methods with a value have it positive, though they share that assumption.", "range_across_methods_1e-10_m3_C": 2.5, "as_percent_of_their_mean_size": 91.0}, "from_that_mean": {"r²SCAN": {"sign": "as of holes", "Hall_density_1e22_per_cm3": 2.18, "Hall_density_per_atom": 0.434, "Hall_mobility_for_each_nm_of_path_cm2_V_s": 1.03}, "PBEsol": {"sign": "as of holes", "Hall_density_1e22_per_cm3": 1.49, "Hall_density_per_atom": 0.296, "Hall_mobility_for_each_nm_of_path_cm2_V_s": 1.48}, "LAK": {"sign": "as of holes", "Hall_density_1e22_per_cm3": 3.68, "Hall_density_per_atom": 0.733, "Hall_mobility_for_each_nm_of_path_cm2_V_s": 0.65}, "HSE06": {"sign": "as of holes", "Hall_density_1e22_per_cm3": 3.45, "Hall_density_per_atom": 0.687, "Hall_mobility_for_each_nm_of_path_cm2_V_s": 0.662}, "r²SCAN with spin–orbit coupling": {"sign": "as of holes", "Hall_density_1e22_per_cm3": 1.94, "Hall_density_per_atom": 0.387, "Hall_mobility_for_each_nm_of_path_cm2_V_s": 1.14}}, "by_band_in_r²SCAN_for_equal_paths": {"about": "The bands near the Fermi level, upwards in energy, but for those with next to no part. Two that a screw axis sticks together on a face of the zone count as one.", "bands": [{"percent_of_the_conductivity": 3.2, "part_of_the_mean_Hall_coefficient_1e-10_m3_C": 1.13}, {"percent_of_the_conductivity": 12.7, "part_of_the_mean_Hall_coefficient_1e-10_m3_C": 2.4}, {"percent_of_the_conductivity": 22.8, "part_of_the_mean_Hall_coefficient_1e-10_m3_C": 3.12}, {"percent_of_the_conductivity": 58.6, "part_of_the_mean_Hall_coefficient_1e-10_m3_C": -1.49}, {"percent_of_the_conductivity": 2.2, "part_of_the_mean_Hall_coefficient_1e-10_m3_C": -1.81}, {"percent_of_the_conductivity": 0.5, "part_of_the_mean_Hall_coefficient_1e-10_m3_C": -0.473}]}, "magnetoresistance": {"about": "The rise of the resistivity in a field, in % and to no finer than 0.001, for equal paths. It depends only on the field times the path. A mean is over fields and currents along x, y and z. These values have no lab check.", "transverse_mean": {"r²SCAN": {"100 T nm": 2.2, "1000 T nm": 56.0}, "PBEsol": {"100 T nm": 2.1, "1000 T nm": 53.0}, "LAK": {"100 T nm": 2.5, "1000 T nm": 63.0}, "HSE06": {"100 T nm": 2.0, "1000 T nm": 56.0}, "r²SCAN with spin–orbit coupling": {"100 T nm": 1.9, "1000 T nm": 55.0}}, "longitudinal_mean": {"r²SCAN": {"100 T nm": 2.3, "1000 T nm": 40.0}, "PBEsol": {"100 T nm": 2.3, "1000 T nm": 39.0}, "LAK": {"100 T nm": 2.3, "1000 T nm": 41.0}, "HSE06": {"100 T nm": 2.2, "1000 T nm": 42.0}, "r²SCAN with spin–orbit coupling": {"100 T nm": 2.0, "1000 T nm": 38.0}}}, "Fermi_surface": {"r²SCAN": {"rho_lambda_1e-16_ohm_m2": 27.8, "mean_speed_1e5_m_s": 3.88, "ballistic_conductance_1e15_S_m2": {"(001)": 0.265, "(110)": 0.269, "(111)": 0.272}}, "PBEsol": {"rho_lambda_1e-16_ohm_m2": 28.4, "mean_speed_1e5_m_s": 3.67, "ballistic_conductance_1e15_S_m2": {"(001)": 0.258, "(110)": 0.264, "(111)": 0.266}}, "LAK": {"rho_lambda_1e-16_ohm_m2": 26.1, "mean_speed_1e5_m_s": 4.06, "ballistic_conductance_1e15_S_m2": {"(001)": 0.283, "(110)": 0.286, "(111)": 0.287}}, "HSE06": {"rho_lambda_1e-16_ohm_m2": 27.3, "mean_speed_1e5_m_s": 4.79, "ballistic_conductance_1e15_S_m2": {"(001)": 0.267, "(110)": 0.273, "(111)": 0.276}}, "r²SCAN with spin–orbit coupling": {"rho_lambda_1e-16_ohm_m2": 28.1, "mean_speed_1e5_m_s": 3.8, "ballistic_conductance_1e15_S_m2": {"(001)": 0.261, "(110)": 0.265, "(111)": 0.269}}}, "at_0_K": {"Hall_coefficient_1e-10_m3_C": {"r²SCAN": {"equal_mean_free_paths": 2.85, "equal_relaxation_times": 5.85}}, "largest_change_of_a_component_with_finer_meshes_and_sheets_in_r²SCAN": {"equal_mean_free_paths": {"1e-10_m3_C": 0.003, "percent_of_the_largest_component": 0.1}, "equal_relaxation_times": {"1e-10_m3_C": 0.011, "percent_of_the_largest_component": 0.2}}}, "copper_calculated_likewise": {"Hall_coefficient_at_295_K_1e-10_m3_C": {"with_the_phonons'_scattering": {"r²SCAN": -0.399, "PBEsol": -0.389, "RPBE": -0.477}, "equal_mean_free_paths": {"r²SCAN": -0.357, "PBEsol": -0.358, "LAK": -0.35, "HSE06": -0.375}, "equal_relaxation_times": {"r²SCAN": -0.452, "PBEsol": -0.453, "LAK": -0.444, "HSE06": -0.472}}, "transverse_magnetoresistance_at_100_T_nm_percent": {"r²SCAN": 0.027, "PBEsol": 0.027, "LAK": 0.027, "HSE06": 0.028}}, "structure_in_r²SCAN": {"conventional_cell": {"lengths_A": [9.7135, 9.7135, 9.7135], "angles_deg": [90.0, 90.0, 90.0]}, "primitive_vectors_A": [[-4.8568, 4.8568, 4.8568], [4.8568, -4.8568, 4.8568], [4.8568, 4.8568, -4.8568]], "fractional_sites": [["La", 0.0, 0.3045, 0.3045], ["La", 0.0, 0.6955, 0.6955], ["La", 0.3045, 0.0, 0.3045], ["La", 0.6955, 0.0, 0.6955], ["La", 0.3045, 0.3045, 0.0], ["La", 0.6955, 0.6955, 0.0], ["Pd", 0.0, 0.0, 0.0], ["Pd", 0.6572, 0.3286, 0.3286], ["Pd", 0.0, 0.3286, 0.6714], ["Pd", 0.0, 0.6714, 0.3286], ["Pd", 0.3428, 0.6714, 0.6714], ["Pd", 0.3286, 0.6572, 0.3286], ["Pd", 0.6714, 0.0, 0.3286], ["Pd", 0.3286, 0.0, 0.6714], ["Pd", 0.6714, 0.3428, 0.6714], ["Pd", 0.3286, 0.3286, 0.6572], ["Pd", 0.3286, 0.6714, 0.0], ["Pd", 0.6714, 0.3286, 0.0], ["Pd", 0.6714, 0.6714, 0.3428], ["Zn", 0.5, 0.5, 0.5], ["Zn", 0.0, 0.0, 0.5], ["Zn", 0.0, 0.5, 0.0], ["Zn", 0.5, 0.0, 0.0]]}, "notes_on_the_results": {"doubts": ["In HSE06 the program warned of a possible lower state, with a gap or unpaired spins, though true metals can get that warning too. None was searched for."]}, "run_times": ["r²SCAN relaxation of the crystal, with a search for lower electronic states, in our DFT code (23 atoms): 318 s on 32 vCPUs (Intel Xeon).", "r²SCAN Fermi sheets at 295 K, with their orbits in a magnetic field, in our DFT code, in which at least one calculation stopped for want of memory: 242 s on 16 vCPUs (AMD EPYC).", "r²SCAN Fermi sheets at 295 K, with their orbits in a magnetic field, in our DFT code (23 atoms): 149 s on 16 vCPUs (Intel Xeon).", "r²SCAN Fermi sheets at 0 K, with their orbits in a magnetic field, in our DFT code, 2 runs (23 atoms): 49 to 151 s each on 16 vCPUs (AMD EPYC, Intel Xeon).", "PBEsol Fermi sheets at 295 K, with their orbits in a magnetic field, in our DFT code, in which at least one calculation stopped for want of memory: 216 s on 16 vCPUs (AMD EPYC).", "PBEsol Fermi sheets at 295 K, with their orbits in a magnetic field, in our DFT code (23 atoms): 99 s on 16 vCPUs (Intel Xeon).", "LAK Fermi sheets at 295 K, with their orbits in a magnetic field, in our DFT code, in which at least one calculation stopped for want of memory: 409 s on 16 vCPUs (AMD EPYC 9755).", "LAK Fermi sheets at 295 K, with their orbits in a magnetic field, in our DFT code (23 atoms): 60 s on 16 vCPUs (AMD EPYC).", "HSE06 Fermi sheets at 295 K, with their orbits in a magnetic field, in our DFT code, in which at least one calculation stopped for want of memory: 396 s on 16 vCPUs (Intel Xeon).", "HSE06 Fermi sheets at 295 K, with their orbits in a magnetic field, in our DFT code (23 atoms): 179 s on 16 vCPUs (Intel Xeon).", "r²SCAN with spin–orbit coupling Fermi sheets at 295 K, with their orbits in a magnetic field, in our DFT code, in which at least one calculation stopped for want of memory: 459 s on 16 vCPUs (AMD EPYC).", "r²SCAN with spin–orbit coupling Fermi sheets at 295 K, with their orbits in a magnetic field, in our DFT code (23 atoms): 391 s on 16 vCPUs (Intel Xeon).", "r²SCAN Fermi sheets at 295 K, for the sum over their triangles, in our DFT code (23 atoms): 74 s on 16 vCPUs (AMD EPYC).", "PBEsol Fermi sheets at 295 K, for the sum over their triangles, in our DFT code, 2 runs (23 atoms): 167 to 500 s each on 16 vCPUs (AMD EPYC, Intel Xeon).", "LAK Fermi sheets at 295 K, for the sum over their triangles, in our DFT code, 2 runs (23 atoms): 148 to 1,093 s each on 16 vCPUs (Intel Xeon).", "HSE06 Fermi sheets at 295 K, for the sum over their triangles, in our DFT code (23 atoms): 220 s on 16 vCPUs (Intel Xeon).", "r²SCAN with spin–orbit coupling Fermi sheets at 295 K, for the sum over their triangles, in our DFT code, in which at least one calculation stopped for want of memory: 211 s on 16 vCPUs (AMD EPYC).", "r²SCAN with spin–orbit coupling Fermi sheets at 295 K, for the sum over their triangles, in our DFT code (23 atoms): 362 s on 32 vCPUs (Intel Xeon)."]}